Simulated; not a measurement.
{"formula": "Mg3Sb2", "space_group": "P-3m1", "property": "relaxed structure and ground state", "method": {"name": "rev-vdW-DF2", "program": "VASP 6.6.1", "in_general": "The crystal is relaxed with density functional theory in VASP, a plane-wave PAW code, using rev-vdW-DF2, a nonlocal van der Waals functional, with spin. DFT starts from a learned potential's guess (PET-MAD or PET-OMat) where that lies near the starting structure, and from the starting structure too where the guess goes far. A few collinear magnetic orders are tried wherever a moment survives, and the relaxation keeps the starting symmetry unless such an order lowers it. All this is at 0 K, for perfectly ordered crystals, without zero-point energy, spin–orbit coupling or a Hubbard U. VASP gives the energies, forces and stresses, and our own optimiser moves the atoms and the cell, with the stress corrected for the finite cutoff."}, "values": {"volume_Å3_per_atom": 26.25, "density_g_per_cm3": 4.0, "formation_energy_eV_per_atom": -0.402, "band_gap_eV": 0.15, "least_direct_gap_eV": 1.1, "magnetic_order": "none"}, "structure": {"cell": {"a": 4.57, "c": 7.255}, "sites": [["Mg", "1a", 0, 0, 0], ["Mg", "2d", "1/3", "2/3", 0.3682], ["Sb", "2d", "1/3", "2/3", 0.774]], "relaxed_in": "rev-vdW-DF2", "starting_structure": "a measured one from the Crystallography Open Database", "before_relaxation": {"space_group": "P-3m1", "cell": {"a": 4.573, "c": 7.229}, "sites": [["Mg", "1a", 0, 0, 0], ["Mg", "2d", "1/3", "2/3", 0.37], ["Sb", "2d", "1/3", "2/3", 0.765]]}}, "measured": ["Measured at an unlisted temperature: a = 4.573 Å and c = 7.229 Å (Zeitschrift für Physikalische Chemie, Abteilung B: Chemie der Elementarprozesse, Aufbau der Materie 21, 138, 1933; COD 1539534). Cells that old were often given in kX units, and so may be 0.2% too short. The relaxed volume is 0.2% larger. In the measured cell, the relaxed fractional coordinates put every atom within 0.07 Å of its measured place."], "notes_on_the_results": {"notes": ["Relaxed Mg₃Sb₂: space group P-3m1, 5 atoms in the primitive cell, 26.25 Å³ per atom, 4.00 g/cm³", "Neighbours: Mg1 has 6 Sb at 3.11 Å [octahedron, angles 85 to 95°]. Mg2 has 4 Sb (3 at 2.83 and 1 at 2.94 Å) and 3 Mg at 3.26 Å. Sb has 7 Mg (3 at 2.83, 1 at 2.94 and 3 at 3.11 Å).", "Formation energy: −0.402 eV per atom, from hcp Mg (space group P6_3/mmc) and rhombohedral Sb (space group R-3m).", "Magnetism: no moments survive from a start with parallel spins.", "Band gap (rev-vdW-DF2): 0.15 eV, indirect, from Γ to a point near k = (0.42, 0, 0.34). The least direct gap is 1.10 eV, at Γ. Here k is in the reciprocal axes of the conventional cell."]}, "run_times": {"this_calculation": ["VASP, rev-vdW-DF2 single point, 2 runs (5 atoms): 27 s (48 k-points, spin-polarised, light settings) and 31 s (196 k-points) on 16 vCPUs.", "The learned potential PET-OMat, finite-difference Hessian to precondition DFT's relaxation, 2 runs (5 atoms): 10 to 14 s each on 4 vCPUs (Intel Xeon).", "VASP, rev-vdW-DF2 relaxation, 2 runs (5 atoms, 3 steps): 62 s (100 k-points) and 83 s (196 k-points) on 16 vCPUs (Intel Xeon).", "VASP, rev-vdW-DF2 single point with band energies (5 atoms, 196 k-points, bands at 186 k-points): 1.8 min on 16 vCPUs (Intel Xeon).", "Together these used 85 vCPU-minutes."]}}